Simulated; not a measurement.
{"material": "amorphous Si₇₂P₂₈ oxide", "nominal_atomic_percent": {"O": 68.15, "P": 8.92, "Si": 22.93}, "how_its_cells_were_made": "The learned potential PET-MAD-S 1.6 cooled 6 melts of about 100 atoms (starting temperature 4200 to 4500 K) at 92 to 99 K/ps, with its pressure corrected to DFT's, to 45% of their starting temperature, and then to 300 K in a few ps. VASP, in r²SCAN+rVV10 without spin, then relaxed each glass's atoms and volume at 0 K. Springs kept the hot anions from pairing. So fast a quench leaves more disorder than a real glass has, and the composition may really crystallise or unmix.", "cells": 6, "density": {"method": "The volume that VASP's r²SCAN+rVV10 gave after the learned potential's quench.", "known_error": "It was 4% from the measured density (root mean square) in 45 oxide glasses and dense films.", "g_per_cm3": 2.35}, "thermal_conductivity": {"method": "Calculated by the harmonic theory of Allen and Feldman, in r²SCAN+rVV10 without spin, by our plane-wave PAW DFT code. That relaxed each cell's atoms again at its volume, to 0.003 eV/Å, and found its force constants by perturbation theory, at 500 eV and Γ. They were interpolated to 4×4×4 wavevectors, with the long-ranged forces of the Born charges. A mode's diffusivity sums its couplings to the others by the heat flux, and we gave that sum's delta function a Gaussian's standard deviation of 1.4 to 1.6 meV, which is four spacings of the lower half of the modes. The modes have Bose–Einstein statistics, and the structure is frozen at every temperature. Anharmonicity, the long free paths of sound waves, any electrons' heat and a film's interfaces are left out.", "known_error": "It usually reads low, and it failed its check on films. For about 55 bulk oxide glasses at room temperature, it gave a median 0.8 of the measured value, and 0.65 to 1.1 for eight in ten. About a quarter of those were measured as diffusivities, which we multiplied by our own heat capacities. For 19 oxide and nitride films the median was 0.8 too, but that range was 0.5 to 1.6, and it predicted the changes between one laboratory's films no better than assuming none. In–Zn and In–Ga–Zn oxides read 0.45 to 0.75, and no oxide of Hf or Zr could be checked. Other temperatures are nearly unchecked, and the cold values can be much lower still, as Si₃N₄'s was at 100 K.", "numerical_tests": "In tests on three to fourteen oxide cells each, other k-points, a higher cutoff or HSE06 moved the value at 300 K by under 2%. Twice the atoms moved Al₂O₃'s by 2%, and SiO₂'s by −1 ± 8%. VASP's force constants, with our own sum, agreed within 3% in two cells.", "cautions": ["Some of these results are doubtful; see the notes after them."], "at_300_k_w_per_m_k": 0.8, "its_standard_error_over_the_cells": 0.02, "by_cell_at_300_k_w_per_m_k": {"1": 0.756, "2": 0.784, "3": 0.868, "4": 0.825, "5": 0.723, "6": 0.846}, "thermal_diffusivity_at_300_k_mm2_per_s": 0.466, "by_temperature_w_per_m_k": {"100 K": 0.397, "150 K": 0.551, "200 K": 0.66, "250 K": 0.74, "300 K": 0.8, "400 K": 0.885, "500 K": 0.939, "600 K": 0.974}, "notes_on_the_results": {"cautions": ["In cell 6, some interpolated modes away from Γ are imaginary, and are left out."]}}, "minimum_thermal_conductivity": {"method": "Cahill and Pohl's formula, for comparison, with the speeds of sound from Voigt's averages of VASP's r²SCAN+rVV10 elastic constants. For those a learned potential proposed how the ions follow a strain.", "known_error": "For about 75 oxides and nitrides, the value at 300 K was a median 1.0 times the measured one, and 0.7 to 1.6 for eight in ten. Such cells' Young's moduli average about a fifth under the measured ones, so the speeds are probably a tenth low.", "longitudinal_and_transverse_speeds_km_per_s": [5.49, 3.25], "at_300_k_w_per_m_k": 1.0, "at_high_temperature_w_per_m_k": 1.1}, "thermodynamics": {"method": "Our harmonic sums over the same r²SCAN+rVV10 modes of our DFT code, at constant volume.", "known_error": "They weren't checked against measurements. They leave out anharmonicity, expansion, the glass transition and the configurational entropy.", "heat_capacity_j_per_g_k": {"100 K": 0.264, "150 K": 0.411, "200 K": 0.535, "250 K": 0.64, "300 K": 0.73, "400 K": 0.867, "500 K": 0.963, "600 K": 1.03}, "vibrational_entropy_at_300_k_j_per_k_and_mole_of_atoms": 14.3, "zero_point_energy_mev_per_atom": 106.0}, "vibrations": {"method": "Our sums over the same harmonic r²SCAN+rVV10 modes and Allen–Feldman diffusivities of our DFT code, with the cells pooled. A participation ratio is 1 where all atoms share a mode's energy equally.", "known_error": "They weren't checked against measurements. In four cells of various glasses, VASP's wavenumbers agreed within about 5 cm⁻¹ (root mean square). So small a cell describes the lowest band poorly, and overstates a localised mode's participation ratio.", "columns": ["per cent of the modes", "their mean diffusivity in mm²/s", "per cent of the conductivity at 300 K", "their mean participation ratio at Γ", "per cent of the infrared intensity at Γ, by the Born charges of every cell"], "by_wavenumber_per_cm": {"0 to 100": [6.8, 0.792, 19.6, 0.45, 0.1], "100 to 200": [11.3, 0.652, 25.7, 0.49, 0.3], "200 to 300": [10.8, 0.556, 19.5, 0.47, 0.7], "300 to 400": [12.5, 0.416, 15.1, 0.46, 3.4], "400 to 500": [12.0, 0.292, 8.9, 0.44, 11.2], "500 to 600": [6.2, 0.253, 3.3, 0.39, 4.0], "600 to 700": [4.9, 0.299, 2.5, 0.37, 2.3], "700 to 800": [6.5, 0.282, 2.5, 0.31, 4.7], "800 to 900": [6.2, 0.154, 1.1, 0.23, 4.8], "900 to 1000": [3.0, 0.058, 0.1, 0.07, 12.9], "1000 to 1100": [7.4, 0.158, 0.7, 0.18, 35.0], "1100 to 1200": [7.1, 0.237, 0.8, 0.22, 13.3], "1200 to 1300": [2.8, 0.194, 0.2, 0.11, 3.8], "1300 to 1400": [2.3, 0.051, 0.0, 0.04, 3.4], "1400 to 1500": [0.1, 0.007, 0.0, 0.03, 0.1]}}, "dielectric_response": {"method": "Perturbation theory in r²SCAN+rVV10 by our DFT code, on a shifted 2×2×2 mesh, with the ions' part from the harmonic modes at Γ. One soft mode can dominate that part in a cell, so these are medians over every cell.", "known_error": "These weren't themselves checked against measurements. In 356 oxide cells both constants were a median 2% above those of a method in VASP, whose static constant erred by about 25% against measured oxides. That one was 1.6 to 1.8 times too high for five of nine films with much La or Zr, and only 0.4 to 0.6 of the four highest measured constants, those of Nb₂O₅, SrTa₂O₆, LaLuO₃ and a bismuth borate.", "electronic_dielectric_constant": 2.23, "static_dielectric_constant": 4.26, "mean_born_charges_e": {"O": -1.56, "P": 3.36, "Si": 3.32}}, "run_times": ["r²SCAN+rVV10 relaxation, perturbation theory with a field and Allen–Feldman sums in our DFT code, 6 runs (97 to 104 atoms): 372 to 477 s each on 16 vCPUs (AMD EPYC)."]}